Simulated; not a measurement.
{"formula": "Li3MnTi2Se6", "space_group": "P-1", "property": "magnetic ground state among collinear orders", "method": {"name": "r²SCAN", "program": "dft", "known_error": "On insulators without a U in our tests, it told rightly whether a magnet has a net moment or is an antiferromagnet in 124 of 135, missed measured ordered moments by 0.4 μB on average, and gave an order to 9 of 22 that really have none. Its competing phases and elements may have used any of our builds. Put on one zero, their energies agreed within 0.13 meV per atom in nine of ten, but about one magnetic run in fifty ended in another state."}, "notes": ["The moments are spins alone, and a site's is that within a sphere whose radius is about 0.4 of its atom's shortest bond."], "caution": "Some of these results are doubtful; see the notes after them.", "values": {"magnetic_order": "antiferromagnetic", "kind_of_order_is_decided_in_this_method": true, "net_moment_μB_per_formula_unit": 0.0, "site_moments_μB": {"Mn": [4.32, -4.32], "Ti": [0.47, -0.47]}, "list_of_orders_from_another_structure_or_filling": [{"order": "spins opposed in half of the Ti–Ti pairs at 3.68 Å, none of the Mn–Ti pairs at 3.69 Å, half of the Ti–Ti pairs at 6.66 Å, none of the Mn–Mn pairs at 6.70 Å and none of the Ti–Ti pairs at 6.70 Å", "energy_meV_per_magnetic_atom": -3.4}, {"order": "the ground state's order (spins opposed in half of the Ti–Ti pairs at 3.68 Å, none of the Mn–Ti pairs at 3.69 Å, half of the Ti–Ti pairs at 6.66 Å, all of the Mn–Mn pairs at 6.70 Å and all of the Ti–Ti pairs at 6.70 Å)", "energy_meV_per_magnetic_atom": -3.3}, {"order": "parallel spins", "energy_meV_per_magnetic_atom": 0}, {"order": "Mn opposed to Ti (spins opposed in none of the Ti–Ti pairs at 3.68 Å, all of the Mn–Ti pairs at 3.69 Å, none of the Ti–Ti pairs at 6.66 Å, none of the Mn–Mn pairs at 6.70 Å and none of the Ti–Ti pairs at 6.70 Å)", "energy_meV_per_magnetic_atom": 0.8}, {"order": "spins opposed in all of the Ti–Ti pairs at 3.68 Å, none of the Mn–Ti pairs at 3.69 Å, all of the Ti–Ti pairs at 6.66 Å, none of the Mn–Mn pairs at 6.70 Å and none of the Ti–Ti pairs at 6.70 Å", "energy_meV_per_magnetic_atom": 19.2}]}, "structure": {"cell": {"a": 6.468, "b": 6.468, "c": 6.72, "alpha": 71.08, "beta": 80.99, "gamma": 60.41}, "sites": [["Li", "1a", 0, 0, 0], ["Li", "2i", 0.3221, 0.3538, 0.0011], ["Mn", "1g", 0, 0.5, 0.5], ["Ti", "2i", 0.3475, 0.8465, 0.5009], ["Se", "2i", 0.0012, 0.2328, 0.2703], ["Se", "2i", 0.3423, 0.0759, 0.7466], ["Se", "2i", 0.3433, 0.576, 0.2712]], "relaxed_in": "r²SCAN", "starting_structure": "a calculated one from the Alexandria database"}, "ground_state": {"method": "r²SCAN", "program": "dft", "energy_above_hull_meV_per_atom": 17}, "notes_on_the_results": {"notes": ["By their coarse meshes of k-points, the list's energies can be several meV off.", "The runs in the list of orders had another structure, spin state or filling of the orbitals than the ground state, so their energies don't measure the coupling of its spins.", "The crystal's relaxation began in space group C2/m with 12 atoms in the primitive cell, and didn't keep that symmetry.", "Spins are parallel out to 3.68 Å, and opposed in all of the Mn–Ti pairs at 3.88 Å and in all of the Ti–Ti pairs at 3.91 Å. The spins form (111) layers 1.5 to 1.9 Å apart, three up and three down.", "This is the lowest state found from 12 collinear starts. The list's distances and energies, per Mn or Ti atom, are from rougher runs with fewer k-points, on the structure to which parallel spins first relaxed. With the two compared states relaxed and with the full k-points, this state lies 1.5 meV per Mn or Ti atom below parallel spins. The list leaves out further states, from +1.4 up. In the list, the states at −3.4, 0, +0.8 and +19.2 are metals.", "Parallel spins gain 35 meV per Mn or Ti atom by a distortion that changes the crystal's symmetry, to which an opposed order led, and the comparison allows for that.", "Without a U, the gap in r²SCAN of a compound with moments on an open d shell can be several times too narrow."]}}